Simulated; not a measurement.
{"formula": "Cu2Ga2Te3Se", "space_group": "C2", "property": "effective masses", "method": {"name": "r²SCAN+rVV10 without spin–orbit coupling or phonons, as the bare bands' conductivity masses, averaged over each edge's carriers at 300 K", "program": "The DFT code and BoltzTraP2 26.3.1", "known_error": "In our tests against HSE06 with spin–orbit coupling, r²SCAN's mean masses were 8% off for the electrons of 12 semiconductors and 13% off for the holes of nine, which were mostly too light."}, "notes": ["A carrier's mass is the harmonic mean over directions.", "The distance to the next band is the least at one k-point, among the states within 0.1 eV of the edge.", "Spin–orbit coupling on its heavy atoms can change the masses markedly.", "The remaining notes are on the crystal's structure and ground state.", "r²SCAN+rVV10 puts Cu's and Ag's filled d levels too high, so such a compound's gap is typically 0.6 to 1.1 eV too narrow, and can close.", "With spin–orbit coupling a gap in r²SCAN+rVV10 is usually too narrow, so it needn't be nearer the real one than the gap without."], "structure": {"cell": {"a": 13.084, "b": 5.904, "c": 5.892, "beta": 116.37}, "sites": [["Cu", "4c", 0.1186, 0, 0.855], ["Ga", "4c", 0.1218, 0.4757, 0.3821], ["Te", "2a", 0, 0.7454, 0], ["Te", "4c", 0.2498, 0.736, 0.7638], ["Se", "2b", 0, 0.2333, 0.5]], "relaxed_in": "r²SCAN+rVV10", "starting_structure": "a calculated one from the Open Quantum Materials Database"}, "values": {"electron_mass_mₑ": 0.094, "electron_masses_by_direction_mₑ": {"at 19° from a": 0.084, "along b": 0.097, "at 19° from the normal to the ab plane": 0.1}, "electron_density_of_states_mass_mₑ": 0.086, "effective_density_of_conduction_states_at_300_K_per_cm3": 6.3e+17, "conduction_bottom_at": "Γ", "distance_to_the_next_conduction_band_eV": 0.91, "hole_mass_mₑ": 0.47, "hole_masses_by_direction_mₑ": {"at 21° from the normal to the ab plane": 0.31, "along b": 0.52, "at 21° from a": 0.76}, "hole_density_of_states_mass_mₑ": 0.67, "effective_density_of_valence_states_at_300_K_per_cm3": 1.4e+19, "valence_top_at": "Γ", "distance_to_the_next_valence_band_eV": 0.01}, "ground_state": {"method": "r²SCAN+rVV10", "program": "dft", "energy_above_hull_meV_per_atom": 12, "magnetic_order": "none"}, "run_times": {"this_property": ["r²SCAN+rVV10 single point with band energies, 5 runs (8 atoms, 135 k-points): from 12 s (bands at 72 k-points) to 30 s (bands at 320 k-points) on 16 vCPUs (AMD EPYC), summing to 2.0 min.", "r²SCAN+rVV10 single point with band energies (8 atoms, 135 k-points, bands at 14 k-points): 32 s on 4 vCPUs (AMD EPYC).", "BoltzTraP2, band interpolation and Boltzmann transport (8 atoms, 4 bands, 609 irreducible k-points): 24 s on 4 vCPUs (AMD EPYC).", "Together these used 36 vCPU-minutes."]}}